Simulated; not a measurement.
{"title": "HF breaking the Si–Si back bond of (*Si)₂(*SiF)SiF, on Si(100)-(2×1), with one F on each dimer atom (strained by +2%)", "sort": "cleavage of a back bond", "process": "chemical etching, by neutral molecules or atoms in a vacuum, with no ions, light or solvent", "equation": "(*Si)₂(*SiF)SiF + HF(g) → (*Si)(*SiF)SiF₂ + *SiH", "notation": "A star marks an atom that is bound to the rest of the solid, a dot a dangling bond, and (g) one molecule or atom in the gas.", "surface": "Si(100)-(2×1), with one F on each dimer atom. The slab was stretched by 2% along both directions of its plane, and its held atoms kept their heights.", "molecules": ["HF, hydrogen fluoride"], "series": [{"series": "A molecule breaks one of a surface atom's bonds (the proton's relay: none; the surface: Si(100)-(2×1), with one F on each dimer atom; the site: 1; the bond: to *Si (a back bond); the atom's end groups: F; the atom's bonds to the solid: 3; the strain, in %: 2)", "what_changes": "the etchant", "here": "HF"}, {"series": "A molecule breaks one of a surface atom's bonds (the etchant: HF; the proton's relay: none; the surface: Si(100)-(2×1), with one F on each dimer atom; the site: 1; the atom's end groups: F; the atom's bonds to the solid: 3; the strain, in %: 2; the kind of bond: one to the solid)", "what_changes": "the bond", "here": "to *Si (a back bond)"}, {"series": "A molecule breaks one of a surface atom's bonds (the etchant: HF; the proton's relay: none; the surface: Si(100)-(2×1), with one F on each dimer atom; the site: 1; the bond: to *Si (a back bond); the atom's end groups: F; the atom's bonds to the solid: 3)", "what_changes": "the strain, in %", "here": "2"}, {"series": "A molecule breaks one of a surface atom's bonds (the etchant: HX; the proton's relay: none; the surface: Si(100)-(2×1), with one X on each dimer atom; the site: 1; the bond: to *Si (a back bond); the atom's end groups: X; the atom's bonds to the solid: 3; the strain, in %: 2)", "what_changes": "the halogen X", "here": "F"}], "method": {"slab": "The slab was cut from the bulk crystal, with 7 atomic layers and an H-capped back. The lowest 2 layers and their H are held. For this record DFT relaxed all but the 32 held atoms of the slab's 80 (Si₅₆H₁₆F₈), in a periodic cell of 11.09 by 11.09 Å at 90° (1.23 nm²) that is 25 Å high. The cell's sides and the held atoms' places were set beforehand, with our DFT code, another plane-wave PAW code.", "dft": "Plane-wave PAW DFT in VASP 6.6.1, with a cutoff of 500 eV, a 2×2 mesh of k-points shifted from Γ by 0.5 and 0.5 of a step, Gaussian smearing of 0.01 eV and a dipole correction. Each gas is one molecule in a box, at the same cutoff. The PAW datasets are VASP's F_GW_new, H_GW and Si, whose projectors are applied in real space on slabs. Structures were converged on r²SCAN+rVV10's own forces, to 0.03 eV/Å unless a doubt says otherwise, by our optimiser, in which a learned potential only chooses the next point. Each energy is then a single point from a fresh start, with its total moment held at a whole number. Where a closed shell on a slab had orbitals that polarise easily, or a narrow gap, a start with opposed moments was tried too, and a triplet if that won, if the gap was narrow or, in r²SCAN+rVV10, if one atom had filled and empty levels close together. A molecule with a small gap was tried at other total moments. Other methods began from r²SCAN+rVV10's moments, and on a slab kept an open shell's total. The lowest state is given, and that search can miss a lower one. The values in HSE06-D3(BJ), rev-vdW-DF2 and RPBE are such single points on r²SCAN+rVV10's structures, and not those methods' own minima or saddles. RPBE has no dispersion term, so can put a state that dispersion binds, as it does a large adsorbed molecule, far too high. Short launches in RPBE start each run, seed its spins, and print the charges of r²SCAN+rVV10's orbitals, which they then hold still. Their energies and forces, of which VASP can warn, aren't used. HSE06's exact exchange is on VASP's coarser grid (PRECFOCK = Fast), which by an estimate puts about 1% of such cases off by 0.02 to 0.05 eV, or over 10% of a small value.", "search": "Paths were searched with the potential PET-MAD (PET-MAD-S 1.6, learned from r²SCAN without spin), with D3(BJ) added. From 2 choices of reacting atoms it relaxed 102 poses with the bonds half made, tried to climb from 8 of them to saddles, and drove the bonds from 10 other starts, and found 17 paths, repeats included. 3 of the lowest paths were then tried in DFT. The record gives one that runs downhill from the gas if there is one, and otherwise the lowest, preferring those without side reactions. Each saddle has a negative curvature in DFT, and was followed down on both sides. A lower path, or another reaction altogether, may exist. Any barrier between the gas and the path's start wasn't searched for in DFT. Beside those counts, a second search from 28 new starts, with another learned potential, offered DFT one further path. The lowest product was also sought by a second search, from new starts.", "clusters": "A value “on a cluster” is the slab's in HSE06-D3(BJ), plus the named method's less HSE06-D3(BJ)'s on H16F2Si9, which is cut from each structure around the reacting atoms, with H on its 15 cut bonds. A gas is its own cluster. Those runs are PySCF's, all-electron and scalar-relativistic (X2C), with density fitting and no counterpoise correction. The functionals are in x2c-TZVPPall with added diffuse functions, and the VV10 and rVV10 terms are evaluated on densities that were converged without them. Whatever the cluster leaves out, such as most of a molecule's binding by dispersion, stays the hybrid's. As a test of the cut, the change from r²SCAN+rVV10 to HSE06-D3(BJ) in the barrier differs by 0.01 eV between cluster and slab, or 1% of that value. In six steps of deposition, ωB97M-V's values on a cluster lay a mean 0.07 eV (6%) from its values on the whole slab in our DFT code, mostly binding more, and 0.19 eV (25%) for one adsorption.", "zero_point_terms": "They are harmonic, from the vibrations of 10 atoms at and around the reacting bonds, with all the others held. DFT's are from central differences of 0.03 Å, which soften the turning of an X–H, so that a free H₂'s or HF's reads up to about 200i cm⁻¹. "}, "known_errors": ["Where 17 saddles from the same search were set against experiments, mostly for small molecules on silicon and metals, r²SCAN+rVV10's energy from the gas was off by 0.38 eV on average (70% of their mean size), and too low in 16. Against seven measured activation energies of eliminations from silanes, halodisilanes and germanes in the gas, r²SCAN+rVV10 with zero-point terms was off by 0.18 eV on average (8%), and missed our mark on the changes between like reactions (0.28 eV off, or about 100% of their mean size). On those molecules ωB97M-V (7%) and CCSD(T) (5%) met our marks. The highest step of one atom's removal didn't predict the measured activation energies of eight whole etches of Si and SiO₂, and missed our mark. Three of those, all by halogens or their atoms, had a stage for which no path to a stable product was found, and the other five were off by 0.8 eV on average (about 80%). These checks, and any counts of repeated searches, are from calculations in our DFT code, another code. The quickest 26 of 28 steps that were searched afresh in both codes had the same sort of outcome, though in one a search found only a part of the path. Their r²SCAN+rVV10 barriers and other energies differed by a mean 0.018 eV (under 2%), and by at most 0.05 eV but for two reaction energies (0.13 and 0.28 eV), whose searches probably found different products. The other 2 weren't compared.", "In a random 44 steps with a whole barrier, a harder search from another seed moved that by a mean 0.04 eV (3%), and lowered no highest saddle by over 0.05 eV, but in two it found only a barrier 0.3 or 0.5 eV (5 or 48%) higher. Of eight with a partial or stray path, it lowered one by 1.05 eV (75% of those barriers' mean). Of 11 with no barrier, it gave a saddle in one. ", "Energies are electronic ones, extrapolated to no smearing, with no zero-point, thermal or entropy terms and no spin–orbit coupling. They hold for this slab and coverage, and the slab's size wasn't varied for this case."], "reacting_bonds": {"mechanism_searched": "The reacting Si atom gains F, and the Si atom from which it parts gains H.", "site_and_mechanism": "directly", "bonds_to_form": ["Si49–F81", "Si48–H82"], "bonds_to_break": ["F81–H82", "Si49–Si48"]}, "outcome": "One saddle was found on the path.", "values": [{"quantity": "barrier", "definition": "The energy of the saddle less that of the path's start.", "eV": {"r²SCAN+rVV10": 1.5, "HSE06-D3(BJ)": 1.61, "rev-vdW-DF2": 1.44, "RPBE": 1.5, "ωB97M-V on a cluster": 1.65}, "agreement": "The slab's 3 methods with dispersion span 0.17 eV, or 11% of r²SCAN+rVV10's value.", "zero_point_term_to_add_eV": {"r²SCAN+rVV10": -0.08}}, {"quantity": "saddle's energy from the gas", "definition": "The energy of the saddle less that of the reactants apart. It's negative where the saddle lies below the gas's level.", "eV": {"r²SCAN+rVV10": 1.08, "HSE06-D3(BJ)": 1.28, "rev-vdW-DF2": 1.08, "RPBE": 1.46, "ωB97M-V on a cluster": 1.29}, "agreement": "The slab's 3 methods with dispersion agree on the sign, and span 0.20 eV, or 19% of r²SCAN+rVV10's value. RPBE, without dispersion, has the same sign as r²SCAN+rVV10.", "zero_point_term_to_add_eV": {"r²SCAN+rVV10": -0.02}}, {"quantity": "reverse barrier", "definition": "The energy of the saddle less that of the path's end.", "eV": {"r²SCAN+rVV10": 1.99, "HSE06-D3(BJ)": 1.93, "rev-vdW-DF2": 1.81, "RPBE": 1.8, "ωB97M-V on a cluster": 2.17}, "agreement": "The slab's 3 methods with dispersion span 0.18 eV, or 9% of r²SCAN+rVV10's value.", "zero_point_term_to_add_eV": {"r²SCAN+rVV10": -0.05}}, {"quantity": "adsorption energy", "definition": "The energy of the path's start less that of the reactants apart. It's negative where the gas binds, before it reacts. Only places near the reacting sites were searched.", "eV": {"r²SCAN+rVV10": -0.43, "HSE06-D3(BJ)": -0.33, "rev-vdW-DF2": -0.37, "RPBE": -0.04, "ωB97M-V on a cluster": -0.36}, "agreement": "The slab's 3 methods with dispersion agree on the sign, and span 0.10 eV, or 23% of r²SCAN+rVV10's value. RPBE, without dispersion, has the same sign as r²SCAN+rVV10.", "zero_point_term_to_add_eV": {"r²SCAN+rVV10": 0.05}}, {"quantity": "reaction energy", "definition": "The energy of the path's end less that of the reactants apart. It's negative where the step releases energy. The product is the minimum in which this path ends, and may not be the lowest.", "eV": {"r²SCAN+rVV10": -0.91, "HSE06-D3(BJ)": -0.65, "rev-vdW-DF2": -0.74, "RPBE": -0.33, "ωB97M-V on a cluster": -0.88}, "agreement": "The slab's 3 methods with dispersion agree on the sign, and span 0.26 eV, or 29% of r²SCAN+rVV10's value. RPBE, without dispersion, has the same sign as r²SCAN+rVV10.", "zero_point_term_to_add_eV": {"r²SCAN+rVV10": 0.02}}], "rate_constants": {"about": "log₁₀ of rates in s⁻¹ over one saddle at one site, by harmonic transition-state theory. Each takes its method's energies, and r²SCAN+rVV10's quantum vibrations of the atoms that the zero-point terms cover, with those under 50 cm⁻¹ raised to that. The spread is that of the methods with dispersion. It isn't the whole error, since tunnelling, other paths, anharmonic motion and the other atoms' entropy are left out. None is given where a barrier is too low for the theory, or from a molecule that the method binds by under 3kT. They haven't been checked against measurements, and aren't rates of growth or etching.", "tables": [{"of": "From the gas over the saddle. It's for a free site and an ideal gas at 1 Torr, and holds while adsorbed molecules mostly desorb again. None is given where they would mostly fill the site.", "rates": [{"celsius": 25, "log10_per_second": {"r²SCAN+rVV10": -14.6, "HSE06-D3(BJ)": -18.0, "rev-vdW-DF2": -14.7, "RPBE": -21.2, "ωB97M-V on a cluster": -18.2}, "spread_in_decades": 3.6}, {"celsius": 250, "log10_per_second": {"r²SCAN+rVV10": -7.1, "HSE06-D3(BJ)": -9.0, "rev-vdW-DF2": -7.1, "RPBE": -10.8, "ωB97M-V on a cluster": -9.2}, "spread_in_decades": 2.1}, {"celsius": 600, "log10_per_second": {"r²SCAN+rVV10": -3.0, "HSE06-D3(BJ)": -4.1, "rev-vdW-DF2": -3.0, "RPBE": -5.2, "ωB97M-V on a cluster": -4.2}, "spread_in_decades": 1.2}]}, {"of": "From the path's start over the saddle. The molecule can desorb instead, so this doesn't rank gases by how readily they react.", "rates": [{"celsius": 25, "log10_per_second": {"r²SCAN+rVV10": -11.9, "HSE06-D3(BJ)": -13.7, "rev-vdW-DF2": -10.9, "RPBE": null, "ωB97M-V on a cluster": -14.4}, "spread_in_decades": 3.5}, {"celsius": 250, "log10_per_second": {"r²SCAN+rVV10": -1.6, "HSE06-D3(BJ)": -2.6, "rev-vdW-DF2": -1.0, "RPBE": null, "ωB97M-V on a cluster": -3.0}, "spread_in_decades": 2.0}, {"celsius": 600, "log10_per_second": {"r²SCAN+rVV10": 3.8, "HSE06-D3(BJ)": 3.2, "rev-vdW-DF2": 4.2, "RPBE": null, "ωB97M-V on a cluster": 3.0}, "spread_in_decades": 1.2}]}, {"of": "Backwards from the path's end over the saddle.", "rates": [{"celsius": 25, "log10_per_second": {"r²SCAN+rVV10": -20.1, "HSE06-D3(BJ)": -19.1, "rev-vdW-DF2": -17.1, "RPBE": -16.8, "ωB97M-V on a cluster": -23.1}, "spread_in_decades": 6.0}, {"celsius": 250, "log10_per_second": {"r²SCAN+rVV10": -5.8, "HSE06-D3(BJ)": -5.2, "rev-vdW-DF2": -4.1, "RPBE": -3.9, "ωB97M-V on a cluster": -7.5}, "spread_in_decades": 3.4}, {"celsius": 600, "log10_per_second": {"r²SCAN+rVV10": 1.8, "HSE06-D3(BJ)": 2.2, "rev-vdW-DF2": 2.8, "RPBE": 2.9, "ωB97M-V on a cluster": 0.8}, "spread_in_decades": 2.0}]}]}, "notes": ["A separate search over sites and conformers found no product of this equation alone that lies more than 0.05 eV below this path's."], "states": {"about": "All of these are r²SCAN+rVV10's, unless a key names another method. An atom's number is its place in the cell, and a bonded neighbour is any atom within about 1.3 times the sum of the covalent radii, which at a saddle can be a mere contact. Energies count from the surface before the step, with any arriving gas far away. An imaginary wavenumber is from DFT's curvature along a direction that the optimiser's model gave, so its size is roughly a lower limit. Stiff vibrations are the harmonic ones above 1300 cm⁻¹, of the atoms around the reacting bonds alone. A slab's gap and edges are those of the whole thin slab at its k-points, surface states and underside included, so they aren't the material's own. Those points omit Γ, so they can overstate even the slab's gap, and serve only to compare states. Where a molecule has no bound empty level, its LUMO is a state of its box. The dipole is the whole cell's, and is positive where its positive end is on top. Bader's charges are left out where their basins were doubtful, and on a slab with covalent bonds between like atoms, where their signs can mislead. Hirshfeld's are on another scale, and are usually several times smaller. ", "in_order": [{"state": "the surface before the step", "is": "a minimum", "lengths_Å": {"Si49–Si48": 2.37}, "bonded_neighbours_Å": {"Si48": "Si36 2.37, Si49 2.37, Si56 2.37, Si33 2.39", "Si49": "F73 1.60, Si48 2.37, Si41 2.37, Si52 2.43"}, "hirshfeld_charges_e": {"Si48": -0.01, "Si49": 0.19}, "gap_eV": {"r²SCAN+rVV10": 1.39, "HSE06-D3(BJ)": 1.84}, "band_edges_from_the_vacuum_eV": {"r²SCAN+rVV10": {"highest_filled": -6.9, "lowest_empty": -5.51}, "HSE06-D3(BJ)": {"highest_filled": -7.25, "lowest_empty": -5.41}}, "dipole_e_Å": -1.02}, {"state": "the arriving gas", "is": "a molecule of HF", "lengths_Å": {"F81–H82": 0.92}, "stiff_vibrations_per_cm": [4055], "bonded_neighbours_Å": {"F81": "H82 0.92", "H82": "F81 0.92"}, "hirshfeld_charges_e": {"F81": -0.22, "H82": 0.22}, "homo_lumo_gap_eV": {"r²SCAN+rVV10": 9.72, "HSE06-D3(BJ)": 10.73}}, {"state": "the path's start", "is": "a minimum", "energy_eV": -0.43, "lengths_Å": {"Si49–F81": 3.59, "Si48–H82": 3.28, "F81–H82": 0.93, "Si49–Si48": 2.37}, "stiff_vibrations_per_cm": [3838], "bonded_neighbours_Å": {"Si48": "Si56 2.37, Si36 2.37, Si49 2.37, Si33 2.39", "Si49": "F73 1.61, Si48 2.37, Si41 2.38, Si52 2.43", "F81": "H82 0.93", "H82": "F81 0.93"}, "hirshfeld_charges_e": {"Si48": -0.01, "Si49": 0.19, "F81": -0.17, "H82": 0.18}, "gap_eV": {"r²SCAN+rVV10": 1.39, "HSE06-D3(BJ)": 1.84}, "dipole_e_Å": -0.87}, {"state": "the saddle", "is": "a saddle", "energy_eV": 1.08, "lengths_Å": {"Si49–F81": 1.92, "Si48–H82": 2.01, "F81–H82": 1.03, "Si49–Si48": 2.82}, "angles_deg": {"H82–F81–Si49": 86, "Si48–Si49–F81": 74, "F81–H82–Si48": 151, "Si49–Si48–H82": 49}, "imaginary_wavenumber_per_cm": 348, "stiff_vibrations_per_cm": [2163], "bonded_neighbours_Å": {"Si48": "Si36 2.37, Si56 2.37, Si33 2.40, Si49 2.82", "Si49": "F73 1.63, F81 1.92, Si41 2.37, Si52 2.42, Si48 2.82", "F81": "H82 1.03, Si49 1.92", "H82": "F81 1.03"}, "hirshfeld_charges_e": {"Si48": -0.06, "Si49": 0.25, "F81": -0.06, "H82": 0.11}, "gap_eV": {"r²SCAN+rVV10": 1.32, "HSE06-D3(BJ)": 1.75}, "dipole_e_Å": -0.97}, {"state": "the path's end", "is": "a minimum", "energy_eV": -0.91, "lengths_Å": {"Si49–F81": 1.59, "Si48–H82": 1.49, "F81–H82": 2.24, "Si49–Si48": 3.65}, "stiff_vibrations_per_cm": [2197], "bonded_neighbours_Å": {"Si48": "H82 1.49, Si36 2.35, Si33 2.36, Si56 2.36", "Si49": "F81 1.59, F73 1.61, Si52 2.40, Si41 2.41", "F81": "Si49 1.59", "H82": "Si48 1.49"}, "hirshfeld_charges_e": {"Si48": 0.05, "Si49": 0.34, "F81": -0.17, "H82": -0.08}, "gap_eV": {"r²SCAN+rVV10": 1.52, "HSE06-D3(BJ)": 1.97}, "dipole_e_Å": -1.06}]}, "structures": {"about": "Positions in Å of the reacting groups and the atoms that hold them, with the vacuum along +z. The minima and saddles are r²SCAN+rVV10's. The slab is periodic in its plane, so two bonded atoms may be printed a cell apart.", "the path's start": "Si33 0.00 5.55 12.41; Si36 2.78 2.77 12.16; Si41 4.22 6.86 13.64; Si48 1.46 4.09 13.62; Si49 3.30 5.01 14.81; Si52 5.02 3.29 14.80; Si56 0.53 2.25 14.78; F73 2.94 5.35 16.33; F81 -0.10 5.34 15.92; H82 -0.10 4.59 16.46", "the saddle": "Si33 0.00 5.52 12.41; Si36 2.79 2.80 12.21; Si41 4.24 6.90 13.64; Si48 1.48 4.12 13.68; Si49 3.68 5.13 15.11; Si52 5.08 3.18 14.83; Si56 0.51 2.25 14.76; F73 4.53 5.60 16.42; F81 2.17 5.34 16.28; H82 1.61 4.91 15.52", "the path's end": "Si33 -0.06 5.54 12.33; Si36 2.77 2.78 12.16; Si41 4.31 6.88 13.76; Si48 1.31 4.04 13.52; Si49 4.12 5.24 15.51; Si52 5.18 3.18 14.89; Si56 0.49 2.24 14.81; F73 5.28 5.69 16.53; F81 2.83 5.21 16.45; H82 2.18 4.92 14.33"}, "run_times": ["search for the step's paths with the learned potential PET-MAD and D3(BJ) (82 atoms): 1,873 s on 16 vCPUs (AMD EPYC).", "starts for a second search with the learned potential PET-MAD and D3(BJ) (82 atoms): 357 s on 8 vCPUs (AMD EPYC).", "searches for saddles and their ends with a learned potential, and not DFT (82 atoms): 29 s on one shared H100.", "single points on a second search's paths with the learned potential PET-MAD and D3(BJ) (82 atoms): 31 s on 4 vCPUs (AMD EPYC).", "search for the lowest product with the learned potential PET-MAD and D3(BJ) (82 atoms): 169 s on 16 vCPUs (AMD EPYC).", "first guesses at the step's saddles with the learned potential PET-MAD and D3(BJ) (82 atoms): 268 s on 16 vCPUs (AMD EPYC).", "relaxations with a learned potential, and not DFT (82 atoms): 29 s on one shared H100.", "checks of the proposed structures with the learned potential PET-MAD and D3(BJ) (82 atoms): 21 s on 8 vCPUs (AMD EPYC).", "single points of a molecule or a capped cluster in HSE06-D3(BJ), ωB97M-V, r²SCAN+rVV10, in a triple-zeta basis, in PySCF, 4 runs (25 to 27 atoms): 241 to 299 s each on 16 vCPUs (AMD EPYC, Intel Xeon).", "single points of a molecule or a capped cluster in HSE06-D3(BJ), ωB97M-V, r²SCAN+rVV10, in a triple-zeta basis, in PySCF (2 atoms): 10 s on 8 vCPUs (AMD EPYC)."]}